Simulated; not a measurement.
{"formula": "LuVO4", "space_group": "I4_1/amd", "property": "a calculation that gave no result", "of": "the paramagnet's gap, local moments and mass enhancement, from its d electrons' repulsion", "method": {"name": "DFT+DMFT, starting from the crystal as relaxed in r²SCAN", "program": "Quantum ESPRESSO 7.5", "settings": {"double_counting": "following", "bands": "pbesol", "kelvin": 600, "anion_u": true}, "in_general": "Dynamical mean-field theory solves open d shells' density–density repulsion by quantum Monte Carlo, without magnetic order, spin–orbit coupling or correlations between atoms. It starts from DFT, with a fixed U lowering anions' p levels. U is from linear response (±0.5 eV), and J 70% of the atom's. Gaps are mostly within 1 eV of measurement (Fe₂O₃'s is nearly doubled), γ within about threefold. Some Mott insulators stay metallic. This calculation starts from PBEsol's bands. In our tests its gaps on r²SCAN's and PBEsol's bands differed by up to about 0.8 eV, either way. On r²SCAN's its γ was lower in 9 of 10 metals, typically by 15%, and so further below measurement in 8. On r²SCAN's bands over a third of the high-spin oxides of Mn, Fe and Co didn't settle, and so got no values. On PBEsol's, the fluoride MnF₂'s gap is 2 to 4 eV too narrow. Quantum ESPRESSO gives the bands and U. TRIQS gives the orbitals and lattice sums, and w2dynamics the Monte Carlo, which TRIQS repeats. Our own scripts run the loop, fit the self-energy, and derive gaps, masses and γ."}, "notes": ["Its times may leave out other runs that it had begun."], "structure": {"origin_choice": 2, "cell": {"a": 7.016, "c": 6.215}, "sites": [["Lu", "4a", 0, 0.75, 0.125], ["V", "4b", 0, 0.25, 0.375], ["O", "16h", 0, 0.0631, 0.1996]], "relaxed_in": "r²SCAN", "starting_structure": "a measured one from the Crystallography Open Database"}, "notes_on_the_results": {"notes": ["In PBEsol without spin, the d shell of V has under 0.25 states in the nearest 1.5 eV of the filled bands or of the empty ones. That is this method's cut-off, so it finds no open shell to correlate."]}, "run_times": {"this_calculation": ["Quantum ESPRESSO, PBEsol ground state with its orbital projections (12 atoms): 33 s on 16 vCPUs (AMD EPYC)."]}}